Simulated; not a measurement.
{"formula": "Co3Mn5O16", "space_group": "Cm", "property": "Bader charges", "method": {"name": "r²SCAN+U (U = 2.3 eV on Co and 1.7 eV on Mn), with Bader's analysis of the density", "program": "our DFT code", "known_error": "In our tests on over 100 crystals, our DFT code's and VASP's mean charges of an element differed by 0.01 e in the median, and by about 0.3 e at most, in perchlorates, where our DFT code's match a calculation with all the electrons."}, "notes": ["Sites are numbered by element in the order of the structure's list, and are given only where an element's atoms differ by 0.05 e or more.", "A Bader charge is not an oxidation state: in a salt it's usually smaller, and in an alloy it also counts how the atoms share the space.", "Our own script averages the atoms' charges, and gives any maximum of the density on a bond between two like atoms of a non-metal or metalloid to those atoms.", "The remaining notes are on the crystal's structure and ground state.", "In our tests on oxides, the gap in r²SCAN with a U missed measured ones by 0.5 eV on average, and was about as often too wide as too narrow.", "r²SCAN+U can choose the wrong magnetic order, or give one to a crystal that really has none."], "values": {"mean_charges_e": {"Co": 1.67, "Mn": 2.01, "O": -0.94}, "charges_of_unlike_sites_e": {"O1": -0.94, "O2": -0.9, "O3": -0.95, "O4": -1.05, "O5": -0.91, "O6": -0.86, "O7": -0.94, "O8": -0.95, "O9": -0.99, "O10": -0.99, "O11": -0.91, "O12": -0.9}, "mean_basin_volumes_Å3": {"Co": 6.7, "Mn": 6.7, "O": 11.3}}, "structure": {"cell": {"a": 9.689, "b": 5.611, "c": 8.643, "beta": 90.84}, "sites": [["Co", "2a", 0, 0, 0], ["Co", "4b", 0.0829, 0.2509, 0.4989], ["Mn", "2a", 0.3337, 0, 0.4943], ["Mn", "2a", 0.5001, 0, 0.224], ["Mn", "2a", 0.8333, 0, 0.7216], ["Mn", "4b", 0.2505, 0.2509, 0.9951], ["O", "2a", 0.0016, 0, 0.6021], ["O", "2a", 0.1652, 0, 0.3876], ["O", "2a", 0.1658, 0, 0.8871], ["O", "2a", 0.334, 0, 0.1081], ["O", "2a", 0.4996, 0, 0.6076], ["O", "2a", 0.6467, 0, 0.3727], ["O", "2a", 0.6858, 0, 0.8638], ["O", "2a", 0.8329, 0, 0.1076], ["O", "4b", 0.0827, 0.2486, 0.1058], ["O", "4b", 0.2488, 0.2503, 0.6059], ["O", "4b", 0.409, 0.2814, 0.8679], ["O", "4b", 0.428, 0.2224, 0.3668]], "relaxed_in": "r²SCAN+U (U = 2.3 eV on Co and 1.7 eV on Mn)", "starting_structure": "a calculated one from the Materials Project"}, "ground_state": {"method": "r²SCAN+U", "program": "our DFT code", "energy_above_hull_meV_per_atom": 99, "magnetic_order": "ferrimagnetic"}, "run_times": {"this_property": ["Our DFT code, r²SCAN+U single point with Bader charges (24 atoms, 196 k-points, spin-polarised): 1.8 min on 16 vCPUs (AMD EPYC)."]}}